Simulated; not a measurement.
{"material": "I-4 Ti₃Ge(101) on P-6m2 TaN(11-20)", "family": "joints between two conductors", "design": {"substrate": "TaN P-6m2", "film": "Ti3Ge", "fit": 1}, "method": "One abrupt interface between two stoichiometric slabs in vacuum, at 0 K, with the film strained to the substrate. Indices are on the axes of each space group's standard setting. Each crystal was relaxed beforehand in r²SCAN+rVV10 in VASP. The learned potential PET-MAD ranked its faces and endings, and with D3 chose the arrangement, and but for magnetic metals and some other magnets set the film's thinning and inner displacements and each slab's far face, which DFT holds as they are. r²SCAN+rVV10 in our DFT code (PAW, 480 eV, dipole correction) relaxed up to 6 Å on each side of the interface, and the same atoms of each slab alone, for up to three pairs of endings. The values are those of the pair with the highest work of separation less the cost of its two cuts, which is the potential's less what the bare slabs gain in DFT.", "check_against_measurements": {"summary": "The works were compared with published values for 30 pairs. The 6 pairs of solid elements, whose values rest on estimated surface energies, were 0.27 J/m² off (root mean square), but the 24 of a metal on a carbide, nitride or boride, mostly measured as liquid drops and then raised by 28% (the median by which the solid metals' calculated surface energies exceed their liquids' measured surface tensions), were 1.3 J/m² too high on average, and their differences hardly beat predicting none (1.15 against 1.26 J/m²). The work functions of 41 faces, nearly all of elements, were 0.31 eV off, and 0.11 eV too low on average. Works between other compounds, and the distance, are unchecked. About a fifth of the library was added after this comparison: most of its magnets, ordered alloys and semimetals, every crystal of over 24 atoms, and those with Pr, Nd or a noble gas.", "properties": {"work of separation": {"bar": "missed, with an error in a change of 1.18 J/m², against a bar of 0.45 and 1.44 for predicting no change", "least_change_taken_as_resolved": "1.45 J/m²"}, "contact potential": {"bar": "missed, with an error in a change of 0.41 eV, against a bar of 0.30 and 0.82 for predicting no change", "least_change_taken_as_resolved": "0.45 eV"}}}, "warnings": ["Nothing tests how far the two crystals would react in time, or whether this interface could be grown. Other faces, endings or oxygen contents can give very different values."], "caution": "Some of these results are doubtful; see the notes after them.", "substrate": {"formula": "TaN", "space_group": "P-6m2", "lattice_lengths_A": [2.931, 2.931, 2.881], "face": "(11-20)", "cells_in_the_ending": 1, "outer_planes_before_relaxing": "TaN, TaN at 1.5 Å, TaN at 2.9 Å", "on_the_relaxed_bare_face": "each element's outermost atom lies at a depth of 0.0 Å for Ta and 0.1 Å for N", "bare_work_function_eV": 4.7}, "film": {"formula": "Ti3Ge", "space_group": "I-4", "lattice_lengths_A": [10.184, 10.184, 5.129], "face": "(101)", "cells_in_the_ending": 1, "outer_planes_before_relaxing": "Ge, Ti₂ at 0.7 Å, Ti₃ at 1.2 Å, TiGe at 1.8 Å", "on_the_relaxed_bare_face": "each element's outermost atom lies at a depth of 0.0 Å for Ge and 0.7 Å for Ti", "note": "The lattice lengths are the unstrained crystal's, and the bare levels the strained film's.", "bare_work_function_eV": 4.04}, "fit": "1 cell of Ti₃Ge(101) on 4 of TaN(11-20), with [1-1-1] along [1-102], in 58.5 Å² and 112 atoms; the film is strained by +1.1% and −0.3% in the plane and −0.2% along its normal", "values": {"work_of_separation_J_per_m2": 4.6, "shortest_distance_across_A": 1.93, "contact_potential_eV": -0.66}, "standard_errors": {}, "definitions": {"work_of_separation_J_per_m2": "The energy to part the interface into two relaxed slabs, with the film still strained.", "shortest_distance_across_A": "The shortest distance between an atom of the substrate and one of the film.", "contact_potential_eV": "The film's work function less the substrate's, on the bare faces that join."}, "search": ["the learned potential PET-MAD, with D3's dispersion, relaxed 48 placings of 3 pairs of endings, and has a work of separation of 4.86 J/m² for this one", "TaN ends, before relaxing and in one cell of its face, in TaN, TaN at 1.5 Å, TaN at 2.9 Å", "Ti₃Ge ends, before relaxing and in one cell of its face, in Ge, Ti₂ at 0.7 Å, Ti₃ at 1.2 Å, TiGe at 1.8 Å"], "other_endings": ["in the same DFT with Ti₃Ge ending in Ti₂, TiGe at 0.8 Å, Ti₂Ge at 1.3 Å, Ti at 1.8 Å, which ranks 0.30 J/m² behind: contact potential −0.96 eV and work of separation 4.25 J/m², with a bare work function of 3.74 eV for Ti₃Ge and Ti–N nearest across (its joined cell's furthest atom, of Ti, moved 1.30 Å; less sure, for a rearranged joined cell)", "in the same DFT with Ti₃Ge ending in Ti, TiGe at 0.6 Å, Ti₂Ge at 1.1 Å, Ti at 1.6 Å (the cut goes through a plane of Ti₂, and leaves it partly filled, with Ti), which ranks 0.60 J/m² behind: contact potential −1.00 eV and work of separation 3.99 J/m², with a bare work function of 3.71 eV for Ti₃Ge and Ti–N nearest across (its joined cell's furthest atom, of Ge, moved 1.69 Å; less sure, for a rearranged joined cell)"], "bonding": "shortest distance across 1.93 Å (Ti–N, the film's atom first); contacts within 1.17 times their covalent radii and 0.7 Å of both atoms' shortest: Ti–N 8.5 per nm² at 1.93–2.43 Å, Ge–Ta 6.8 per nm² at 2.45–3.39 Å, Ti–Ta 6.8 per nm² at 2.65–3.27 Å", "structure": {"cell_A": [[5.762, 5.076, 0.0], [-5.762, 5.076, 0.0], [0.0, 0.0, 38.4]], "symbols": "Ta N Ta N Ta N Ta N Ta N Ta N Ta N Ta N Ta N Ta N Ta N Ta N Ta N Ta N Ta N Ta N Ta N Ta N Ta N Ta N Ta N Ta N Ta N Ta N Ta N Ta N Ta N Ta N Ta N Ta N Ta N Ta N Ti Ti Ti Ge Ge Ti Ti Ti Ge Ti Ti Ti Ti Ti Ti Ge Ti Ti Ti Ge Ge Ti Ti Ti Ge Ti Ti Ti Ti Ti Ti Ge Ti Ti Ti Ge Ge Ti Ti Ti Ge Ti Ti Ti Ti Ti Ti Ge", "substrate_atoms": 64, "positions_from_the_learned_potential_A": [[-2.88, 7.49, 7.26], [-1.44, 6.01, 7.3], [-2.88, 5.08, 8.58], [-1.44, 8.46, 8.61], [-2.88, 7.61, 10.1], [-1.44, 5.92, 10.12], [-2.88, 5.08, 11.55], [-1.44, 8.47, 11.56], [2.88, 2.54, 13.03], [-1.44, 5.93, 13.01], [-2.88, 5.07, 14.47], [-1.44, 8.47, 14.47], [-2.86, 7.61, 15.99], [-1.42, 5.92, 15.94], [-2.87, 5.06, 17.4], [-1.42, 8.53, 17.35], [0.0, 2.41, 7.26], [-4.32, 6.01, 7.3], [0.01, 0.01, 8.58], [1.44, 3.38, 8.61], [0.0, 2.54, 10.1], [-4.32, 5.92, 10.12], [-5.76, 5.08, 11.55], [1.44, 3.39, 11.56], [0.0, 2.54, 13.02], [-4.32, 5.93, 13.02], [5.76, 5.08, 14.48], [1.44, 3.38, 14.46], [0.0, 2.5, 15.95], [-4.32, 5.89, 15.94], [-0.02, 10.13, 17.41], [1.48, 3.35, 17.27], [0.0, 7.49, 7.26], [1.45, 6.01, 7.3], [0.01, 5.08, 8.58], [1.44, 8.46, 8.61], [0.0, 7.61, 10.1], [1.44, 5.92, 10.12], [0.0, 5.08, 11.55], [1.44, 8.47, 11.56], [0.0, 7.62, 13.03], [1.44, 5.93, 13.02], [0.0, 5.07, 14.45], [1.43, 8.46, 14.48], [-0.01, 7.63, 15.96], [1.44, 5.91, 15.94], [0.03, 4.91, 17.27], [1.43, 8.53, 17.4], [2.89, 7.49, 7.26], [4.33, 6.01, 7.3], [2.89, 5.08, 8.58], [-1.44, 3.38, 8.61], [-2.88, 2.54, 10.1], [4.32, 5.92, 10.12], [2.88, 5.08, 11.55], [-1.44, 3.39, 11.56], [-2.88, 2.54, 13.03], [4.32, 5.93, 13.02], [2.88, 5.07, 14.49], [-1.45, 3.38, 14.45], [2.86, 7.61, 15.98], [4.29, 5.91, 15.98], [2.87, 5.01, 17.47], [-1.49, 3.43, 17.22], [-3.03, 4.84, 31.14], [-0.1, 5.38, 31.08], [-2.06, 7.56, 30.93], [1.12, 3.02, 31.1], [1.61, 7.45, 30.88], [-1.34, 2.19, 30.59], [2.51, 5.04, 29.94], [-0.12, 9.34, 29.77], [-1.8, 5.78, 29.13], [1.43, 1.31, 29.04], [-0.07, 3.84, 28.69], [-3.06, 3.49, 28.66], [0.47, 6.8, 28.44], [-2.07, 8.26, 28.15], [4.4, 6.18, 28.06], [2.0, 4.94, 27.37], [0.63, 9.55, 27.0], [-2.39, 5.57, 26.65], [1.26, 2.44, 26.48], [-1.3, 3.18, 26.46], [-0.62, 7.44, 26.12], [2.17, 7.2, 26.0], [0.28, 5.03, 25.45], [3.32, 4.22, 25.25], [-4.15, 5.67, 24.74], [-0.9, 1.32, 24.48], [-2.38, 3.86, 24.1], [0.38, 8.51, 24.0], [-1.91, 6.77, 23.78], [1.36, 3.12, 23.6], [2.11, 6.08, 23.44], [-0.25, 4.94, 22.85], [4.14, 4.43, 22.39], [-4.69, 5.59, 22.21], [-1.01, 2.45, 21.89], [2.08, 8.21, 22.05], [2.7, 2.46, 21.41], [-0.12, 7.14, 21.34], [-2.2, 4.97, 21.26], [0.86, 4.36, 20.49], [-0.57, 0.57, 20.02], [2.7, 6.23, 20.51], [-4.34, 4.02, 19.74], [-1.64, 8.4, 19.35], [1.44, 2.2, 18.87], [-1.42, 2.9, 19.07], [1.13, 6.94, 18.6], [-1.12, 5.84, 19.29]], "relaxed_positions_A": [[-2.88, 7.49, 7.26], [-1.44, 6.01, 7.3], [-2.88, 5.08, 8.58], [-1.44, 8.46, 8.61], [-2.88, 7.61, 10.1], [-1.44, 5.92, 10.12], [-2.88, 5.08, 11.55], [-1.44, 8.47, 11.56], [2.88, 2.55, 13.03], [-1.44, 5.93, 13.02], [-2.88, 5.08, 14.49], [-1.44, 8.46, 14.49], [-2.87, 7.62, 16.0], [-1.43, 5.93, 15.95], [-2.85, 5.06, 17.43], [-1.46, 8.57, 17.31], [0.0, 2.41, 7.26], [-4.32, 6.01, 7.3], [0.01, 0.01, 8.58], [1.44, 3.38, 8.61], [0.0, 2.54, 10.1], [-4.32, 5.92, 10.12], [-5.76, 5.08, 11.55], [1.44, 3.39, 11.56], [0.0, 2.54, 13.03], [-4.32, 5.93, 13.02], [5.76, 5.08, 14.49], [1.45, 3.38, 14.48], [0.0, 2.52, 15.97], [-4.3, 5.91, 15.96], [-0.0, 10.13, 17.41], [1.47, 3.38, 17.27], [0.0, 7.49, 7.26], [1.45, 6.01, 7.3], [0.01, 5.08, 8.58], [1.44, 8.46, 8.61], [0.0, 7.61, 10.1], [1.44, 5.92, 10.12], [0.0, 5.08, 11.55], [1.44, 8.47, 11.56], [0.0, 7.62, 13.03], [1.45, 5.93, 13.02], [0.0, 5.08, 14.46], [1.44, 8.46, 14.5], [-0.0, 7.63, 15.98], [1.46, 5.94, 15.95], [0.05, 4.95, 17.28], [1.44, 8.56, 17.37], [2.89, 7.49, 7.26], [4.33, 6.01, 7.3], [2.89, 5.08, 8.58], [-1.44, 3.38, 8.61], [-2.88, 2.54, 10.1], [4.32, 5.92, 10.12], [2.88, 5.08, 11.55], [-1.44, 3.39, 11.56], [-2.88, 2.54, 13.03], [4.32, 5.93, 13.02], [2.88, 5.08, 14.5], [-1.44, 3.38, 14.47], [2.88, 7.63, 16.0], [4.29, 5.94, 15.99], [2.86, 5.04, 17.48], [-1.46, 3.46, 17.24], [-3.06, 4.8, 31.18], [-0.14, 5.33, 31.12], [-2.1, 7.52, 30.97], [1.08, 2.98, 31.14], [1.57, 7.41, 30.92], [-1.37, 2.15, 30.63], [2.48, 4.99, 29.98], [-0.16, 9.29, 29.81], [-1.84, 5.74, 29.17], [1.39, 1.27, 29.07], [-0.11, 3.79, 28.73], [-3.09, 3.44, 28.7], [0.43, 6.76, 28.48], [-2.11, 8.22, 28.19], [4.36, 6.13, 28.1], [1.96, 4.9, 27.41], [0.59, 9.51, 27.04], [-2.43, 5.53, 26.69], [1.22, 2.4, 26.52], [-1.34, 3.13, 26.49], [-0.66, 7.39, 26.16], [2.13, 7.16, 26.04], [0.24, 4.99, 25.48], [3.28, 4.18, 25.29], [-4.19, 5.63, 24.78], [-0.93, 1.28, 24.52], [-2.42, 3.82, 24.14], [0.34, 8.47, 24.04], [-1.94, 6.75, 23.81], [1.33, 3.07, 23.63], [2.07, 6.03, 23.46], [-0.34, 4.87, 22.87], [4.08, 4.36, 22.43], [-4.74, 5.58, 22.2], [-1.09, 2.36, 21.9], [2.02, 8.19, 22.11], [2.71, 2.37, 21.41], [-0.15, 7.09, 21.4], [-2.26, 4.89, 21.2], [0.86, 4.26, 20.59], [-0.68, 0.47, 19.99], [2.63, 6.26, 20.51], [-4.45, 3.97, 19.75], [-1.6, 8.17, 19.22], [1.4, 2.16, 18.86], [-1.38, 2.86, 19.07], [1.2, 6.95, 18.6], [-0.99, 5.7, 19.37]], "largest_force_eV_per_A": 0.03}, "notes_on_the_results": {"warnings": ["The joined cell has rearranged, moving an atom of Ge in Ti₃Ge by 2.1 Å, and another search could end elsewhere."]}, "run_times": ["structure search with the learned potential PET-MAD and D3 (112 atoms): 416 s on 16 vCPUs (AMD EPYC).", "r²SCAN+rVV10 relaxation of a slab in our DFT code, 7 runs (48 to 112 atoms): 65 to 492 s each on 16 vCPUs (AMD EPYC, Intel Xeon).", "r²SCAN+rVV10 single point of a slab in our DFT code, 7 runs (48 to 112 atoms): 47 to 229 s each on 16 vCPUs (Intel Xeon)."]}